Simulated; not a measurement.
{"formula": "In2SnSe", "space_group": "I-42d", "property": "surface energy and work function", "of": {"face": "(1 0 1)", "terminations": ["half a plane of In, with Se at 0.70 Å, In at 1.41 Å and Se at 2.12 Å beneath it as cut", "half a plane of In, with Sn at 0.73 Å, In at 1.44 Å and Sn at 2.15 Å beneath it as cut"]}, "method": {"name": "r²SCAN+rVV10 on a slab", "program": "dft", "known_error": "In our r²SCAN tests, work functions were 0.2 eV too low on average and up to 0.7 (37 faces of 16 crystals), and five elements' mean surface energies within 21% of measurement; compounds' are untested."}, "notes": ["The surface stress is rough: in our test on one face of a metal, it went from 0.8 to 1.9 N/m with the mesh and the thickness.", "The cut leaves half of one plane on each side, and a face that ends in a whole plane can have very different values.", "The cut breaks 4.4 In–Se (2.76 Å) and 4.4 In–Sn (2.78 Å) bonds per nm², for the two new faces together.", "The slab's two sides differ, so its energy and stress are their means, and any pair of numbers is in the order of the terminations.", "The slab is bare and stoichiometric. A learned potential (PET-OMat) chose its cut and starting positions, from which r²SCAN+rVV10 relaxed it, with its middle held. A reconstruction may have been missed, and no other thickness was tried.", "The values leave out spin–orbit coupling."], "caution": "Some of these results are doubtful; see the notes after them.", "structure": {"cell": {"a": 6.34, "c": 12.959}, "sites": [["In", "8d", 0.2526, 0.25, 0.125], ["Sn", "4a", 0, 0, 0], ["Se", "4b", 0, 0, 0.5]], "relaxed_in": "r²SCAN+rVV10", "starting_structure": "a calculated one from the Alexandria database", "slab": {"atoms": 48, "thickness_A": 17.1, "surface_cell": {"a": 7.88, "b": 11.94, "gamma": 103.5}}}, "values": {"mean_surface_energy_J_per_m2": 0.58, "work_function_eV": null, "mean_tensile_surface_stress_averaged_over_directions_N_per_m": 0.7, "outer_atoms_move_out_from_slab_middle_A": [{"In": 0.08}, {"In": -0.87}]}, "ground_state": {"method": "r²SCAN+rVV10", "program": "dft", "energy_above_hull_meV_per_atom": 54, "magnetic_order": "none"}, "notes_on_the_results": {"notes": ["The crystal has next to no gap, but the slab has one of 0.55 eV, and its Fermi level is taken at the middle of that. So its levels are unreliable, and aren't given as values.", "Relaxing forms new Sn–Sn bonds of 2.96 Å.", "It moves In atoms by up to 1.5 Å, so the values are of a face that has rearranged, and may no longer end as it was cut.", "Another cut of this face gives 0.63 J/m², as the mean of its two sides.", "Another cut of this face gives 0.59 J/m².", "The remaining notes are on the crystal's structure and ground state.", "The ground state's bands, in r²SCAN+rVV10, touch or overlap only slightly, and that functional can close a real gap."]}, "run_times": {"this_property": ["The learned potential PET-OMat, first guess at the structure, which DFT may not use (8 atoms): 8 s on 4 vCPUs (AMD EPYC).", "The learned potential PET-OMat, screening and relaxations of candidate slabs, 3 runs (at most 112 atoms): from 48 s (1 face) to 4.0 min (13 faces) on 16 vCPUs, summing to 6.1 min.", "r²SCAN+rVV10 relaxation in a fixed cell (24 atoms, 25 k-points, cell with vacuum, 5 steps): 81 s on 16 vCPUs (AMD EPYC).", "r²SCAN+rVV10 relaxation in a fixed cell (16 atoms, 36 k-points, cell with vacuum, 5 steps): 2.9 min on 4 vCPUs (Intel Xeon 6975P-C).", "r²SCAN+rVV10 single point (24 atoms, 49 k-points, cell with vacuum): 6 s on one H100 GPU.", "r²SCAN+rVV10 single point, 3 runs: from 19 s (8 atoms, 735 k-points) to 38 s (16 atoms, 81 k-points, cell with vacuum) on 16 vCPUs (AMD EPYC), summing to 83 s.", "r²SCAN+rVV10 single point with band energies (24 atoms, 49 k-points, bands at 20 k-points, cell with vacuum): 7 s on one H100 GPU.", "r²SCAN+rVV10 single point with band energies, 3 runs (cell with vacuum): from 42 s (16 atoms, 81 k-points, bands at 16 k-points) to 4.0 min (48 atoms, 35 k-points, bands at 17 k-points) on 16 vCPUs (AMD EPYC), summing to 8.3 min.", "r²SCAN+rVV10 relaxation in a fixed cell, 3 runs (cell with vacuum): from 3.0 min (48 atoms, 18 k-points, 8 steps) to 4.8 min (48 atoms, 20 k-points, 7 steps) on 16 vCPUs, summing to 11 min.", "r²SCAN+rVV10 single point, 6 runs: from 46 s (8 atoms, 756 k-points) to 3.0 min (48 atoms, 35 k-points, cell with vacuum) on 16 vCPUs (AMD EPYC), summing to 11 min.", "Together these used 11 vCPU-hours and 12 s of an H100.", "These runs were for 5 cuts of its faces together."]}}